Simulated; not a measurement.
{"formula": "Ca6Ge2NS", "space_group": "P2_1/c", "property": "plasma frequency and Fermi velocity", "method": {"name": "r²SCAN+rVV10", "program": "The DFT code and BoltzTraP2 26.3.1", "known_error": "In our tests on 28 metals, its plasma frequencies missed the measured ones by 13% in the median and were mostly too high, most of all in the magnets Fe and FeSn, at 1.7 and 2.6 times the measured."}, "notes": ["BoltzTraP2 interpolated the bands from 889 irreducible k-points. The sums over the Fermi surface are at 300 K, without spin–orbit coupling. The plasma frequency is Drude's, unscreened. All electrons are taken to have one mean free path λ, which isn't calculated. Correlations that make electrons heavier are left out.", "These are the figures of the magnetic order that is given, and can change much with that order."], "caution": "The crystal's structure or ground state is in some doubt; see the notes after the results.", "values": {"plasma_frequency_eV": 1.69, "rms_fermi_velocity_1e5_m_per_s": 2.34, "resistivity_times_mean_free_path_1e-16_ohm_m2": 43.0, "lowest_plasma_frequency_eV": 1.16, "highest_plasma_frequency_eV": 1.91, "resistivity_times_mean_free_path_along_best_axis_1e-16_ohm_m2": 34.4, "resistivity_times_mean_free_path_along_worst_axis_1e-16_ohm_m2": 83.4, "spin_polarisation_of_current_percent": -62}, "structure": {"cell": {"a": 6.916, "b": 7.136, "c": 12.158, "beta": 124.66}, "sites": [["Ca", "4e", 0.1408, 0.2161, 0.4598], ["Ca", "4e", 0.2449, 0.6838, 0.4596], ["Ca", "4e", 0.3113, 0.0226, 0.2335], ["Ge", "4e", 0.2364, 0.0518, 0.7493], ["N", "2a", 0, 0, 0], ["S", "2d", 0.5, 0, 0.5]], "relaxed_in": "r²SCAN+rVV10", "starting_structure": "a calculated one from the Alexandria database"}, "ground_state": {"method": "r²SCAN+rVV10", "program": "dft", "energy_above_hull_meV_per_atom": 55, "magnetic_order": "ferromagnetic", "kind_of_order_is_decided_in_this_method": false}, "notes_on_the_results": {"notes": ["The plasma frequency is 1.91 eV at 4° from a, 1.88 along b and 1.16 at 4° from the normal to the ab plane, with a root mean square of 1.69.", "The resistivity times λ is 34.4 × 10⁻¹⁶ Ω m² at 3° from a, 34.8 along b and 83.4 at 3° from the normal to the ab plane, with a harmonic mean of 43.0.", "The mean plasma frequency is 0.73 eV for the majority spin and 1.52 eV for the minority spin, which add in squares. In these sums the two spins have 0.11 and 0.38 states per eV and atom, with root-mean-square velocities of 2.14 and 2.39 × 10⁵ m/s. With one relaxation time, the current's spin polarisation is 62%, in favour of the minority spin.", "The remaining notes are on the crystal's structure and ground state.", "The magnetic order is undecided, since the lowest states are too close to rank with confidence. DFT often gives a metal weak moments that the real one lacks, so this one's may not be real."]}, "run_times": {"this_property": ["r²SCAN+rVV10 single point with band energies, 8 runs (20 atoms, 200 k-points, spin-polarised): from 35 s (bands at 48 k-points) to 3.3 min (bands at 445 k-points) on 16 vCPUs, summing to 17 min.", "BoltzTraP2, band interpolation and Boltzmann transport, 4 runs (20 atoms, 12 bands): from 2 s (124 irreducible k-points) to 5 s (889 irreducible k-points) on 4 vCPUs (Intel Xeon), summing to 13 s.", "Together these used 4.6 vCPU-hours."]}}